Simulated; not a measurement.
{"material": "Fd-3m LuIr₂(100) on Cmcm Y₃Ge₄(001)", "family": "joints between two conductors", "design": {"substrate": "Y3Ge4", "film": "LuIr2", "fit": 1}, "method": "One abrupt interface between two stoichiometric slabs in vacuum, at 0 K, with the film strained to the substrate. Indices are on the axes of each space group's standard setting. Each crystal was relaxed beforehand in r²SCAN+rVV10 in VASP. The learned potential PET-MAD ranked its faces and endings, and with D3 chose the arrangement, and but for magnetic metals and some other magnets set the film's thinning and inner displacements and each slab's far face, which DFT holds as they are. r²SCAN+rVV10 in our DFT code (PAW, 480 eV, dipole correction) relaxed up to 6 Å on each side of the interface, and the same atoms of each slab alone, for up to three pairs of endings. The values are those of the pair with the highest work of separation less the cost of its two cuts, which is the potential's less what the bare slabs gain in DFT.", "check_against_measurements": {"summary": "The works were compared with published values for 30 pairs. The 6 pairs of solid elements, whose values rest on estimated surface energies, were 0.27 J/m² off (root mean square), but the 24 of a metal on a carbide, nitride or boride, mostly measured as liquid drops and then raised by 28% (the median by which the solid metals' calculated surface energies exceed their liquids' measured surface tensions), were 1.3 J/m² too high on average, and their differences hardly beat predicting none (1.15 against 1.26 J/m²). The work functions of 41 faces, nearly all of elements, were 0.31 eV off, and 0.11 eV too low on average. Works between other compounds, and the distance, are unchecked. About a fifth of the library was added after this comparison: most of its magnets, ordered alloys and semimetals, every crystal of over 24 atoms, and those with Pr, Nd or a noble gas.", "properties": {"work of separation": {"bar": "missed, with an error in a change of 1.18 J/m², against a bar of 0.45 and 1.44 for predicting no change", "least_change_taken_as_resolved": "1.45 J/m²"}, "contact potential": {"bar": "missed, with an error in a change of 0.41 eV, against a bar of 0.30 and 0.82 for predicting no change", "least_change_taken_as_resolved": "0.45 eV"}}}, "known_limit": "Where our DFT code holds a lanthanide's 4f shell in the core, it uses pslibrary's PAW files with an added f projector. That projector was set by agreement with VASP, so a repeat in VASP isn't wholly independent.", "warnings": ["The 4f electrons of Lu are held in the core, as for a trivalent atom, by pslibrary's PAW files with an added f projector that was set by agreement with VASP.", "Nothing tests how far the two crystals would react in time, or whether this interface could be grown. Other faces, endings or oxygen contents can give very different values."], "substrate": {"formula": "Y3Ge4", "space_group": "Cmcm", "lattice_lengths_A": [4.066, 10.633, 14.208], "face": "(001)", "cells_in_the_ending": 1, "outer_planes_before_relaxing": "YGe, YGe at 2.2 Å", "on_the_relaxed_bare_face": "each element's outermost atom lies at a depth of 0.0 Å for Ge and 0.0 Å for Y", "bare_work_function_eV": 2.98}, "film": {"formula": "LuIr2", "space_group": "Fd-3m", "lattice_lengths_A": [7.431, 7.431, 7.431], "face": "(100)", "cells_in_the_ending": 1, "outer_planes_before_relaxing": "Ir₂, Lu at 0.9 Å, Ir₂ at 1.9 Å, Lu at 2.8 Å", "on_the_relaxed_bare_face": "each element's outermost atom lies at a depth of 0.0 Å for Ir and 0.7 Å for Lu", "note": "The lattice lengths are the unstrained crystal's, and the bare levels the strained film's.", "bare_work_function_eV": 4.86}, "fit": "4 cells of LuIr₂(100) on 5 of Y₃Ge₄(001), with [01-1] along [010], in 108.1 Å² and 154 atoms; the film is strained by +1.2% and −3.3% in the plane and +1.6% along its normal", "values": {"work_of_separation_J_per_m2": 3.26, "shortest_distance_across_A": 2.44, "contact_potential_eV": 1.88}, "standard_errors": {"work_of_separation_J_per_m2": 0.01, "contact_potential_eV": 0.54, "shortest_distance_across_A": 0.04}, "definitions": {"work_of_separation_J_per_m2": "The energy to part the interface into two relaxed slabs, with the film still strained.", "shortest_distance_across_A": "The shortest distance between an atom of the substrate and one of the film.", "contact_potential_eV": "The film's work function less the substrate's, on the bare faces that join.", "standard_errors": "Rough allowances for tied endings, a field in a slab, charge in r²SCAN's bands or a semimetal's gap on the k-mesh. They aren't statistical, and leave out the method's own error."}, "search": ["the learned potential PET-MAD, with D3's dispersion, relaxed 72 placings of 9 pairs of endings, and has a work of separation of 3.56 J/m² for this one", "Y₃Ge₄ ends, before relaxing and in one cell of its face, in YGe, YGe at 2.2 Å", "LuIr₂ ends, before relaxing and in one cell of its face, in Ir₂, Lu at 0.9 Å, Ir₂ at 1.9 Å, Lu at 2.8 Å"], "other_endings": ["in the same DFT with Y₃Ge₄ ending in YGe, Ge at 1.5 Å, YGe at 3.0 Å, which ranks 0.07 J/m² behind: contact potential +0.79 eV and work of separation 3.27 J/m², with a bare work function of 4.07 eV for Y₃Ge₄ and Ir–Ge nearest across (its joined cell's furthest atom, of Y, moved 0.79 Å)", "in the same DFT with Y₃Ge₄ ending in Ge, YGe at 1.5 Å, which ranks 0.18 J/m² behind: contact potential +0.41 eV and work of separation 3.03 J/m², with a bare work function of 4.44 eV for Y₃Ge₄ and Ir–Ge nearest across (its joined cell's furthest atom, of Ge, moved 1.78 Å; less sure, for a rearranged joined cell)", "another pair of endings ties with the first, in this ranking or in the potential's alone, so its values could have come first"], "bonding": "shortest distance across 2.44 Å (Ir–Ge, the film's atom first); contacts within 1.17 times their covalent radii and 0.7 Å of both atoms' shortest: Ir–Ge 8.3 per nm² at 2.44–2.99 Å, Ir–Y 15.7 per nm² at 2.68–3.61 Å, Lu–Ge 3.7 per nm² at 2.79–3.08 Å, Lu–Y 4.6 per nm² at 3.36–3.57 Å", "structure": {"cell_A": [[0.0, 10.633, 0.0], [-10.166, 5.317, 0.0], [0.0, 0.0, 40.32]], "symbols": "Ge Y Ge Y Ge Ge Y Ge Y Ge Y Ge Ge Y Ge Y Ge Y Ge Ge Y Ge Y Ge Y Ge Ge Y Ge Y Ge Y Ge Ge Y Ge Y Ge Y Ge Ge Y Ge Y Ge Y Ge Ge Y Ge Y Ge Y Ge Ge Y Ge Y Ge Y Ge Ge Y Ge Y Ge Y Ge Ge Y Lu Ir Ir Lu Ir Ir Lu Ir Ir Lu Ir Ir Lu Ir Ir Lu Ir Ir Lu Ir Ir Lu Ir Ir Lu Ir Ir Lu Ir Ir Lu Ir Ir Lu Ir Ir Lu Ir Ir Lu Ir Ir Lu Ir Ir Lu Ir Ir Lu Ir Ir Lu Ir Ir Lu Ir Ir Lu Ir Ir Lu Ir Ir Lu Ir Ir Lu Ir Ir Lu Ir Ir Lu Ir Ir Lu Ir Ir Lu Ir Ir Lu Ir Ir", "substrate_atoms": 70, "positions_from_the_learned_potential_A": [[-8.13, 10.05, 7.01], [-6.1, 12.39, 8.11], [-4.07, 4.05, 8.35], [-6.1, 4.82, 10.37], [-4.06, 2.37, 10.27], [-4.07, 4.04, 12.32], [-6.1, 12.44, 12.5], [-8.13, 10.63, 13.87], [-4.08, 3.57, 15.28], [-6.04, 11.94, 15.47], [-4.08, 11.28, 17.66], [-6.1, 13.64, 17.45], [-6.29, 11.82, 19.57], [-4.86, 3.74, 20.21], [-6.1, 4.74, 7.01], [-4.07, 7.07, 8.11], [-2.04, 9.37, 8.35], [-4.07, 10.13, 10.37], [-2.03, 7.68, 10.27], [-2.03, 9.36, 12.32], [-4.07, 7.12, 12.5], [-6.1, 5.32, 13.87], [-2.08, 8.85, 15.24], [-4.07, 6.62, 15.51], [-2.0, 5.79, 17.54], [-4.03, 8.32, 17.49], [-4.04, 6.52, 19.55], [-1.79, 8.8, 19.38], [-4.07, 10.05, 7.01], [-2.03, 1.75, 8.11], [-0.0, 4.05, 8.35], [-2.03, 4.82, 10.37], [-10.16, 7.68, 10.27], [-10.17, 9.36, 12.32], [-2.03, 1.8, 12.5], [-4.07, 10.63, 13.87], [-0.01, 3.53, 15.25], [-2.13, 1.33, 15.43], [-0.03, 0.53, 17.2], [-2.05, 2.91, 17.47], [-1.74, 1.16, 19.41], [-0.12, 3.66, 20.03], [-2.03, 4.74, 7.01], [-10.17, 12.39, 8.11], [-8.14, 14.69, 8.35], [-0.0, 10.13, 10.37], [-8.13, 13.0, 10.27], [-8.13, 14.67, 12.32], [-0.0, 7.12, 12.5], [-2.03, 5.32, 13.87], [-8.1, 14.17, 15.24], [-0.02, 6.54, 15.37], [-8.11, 11.09, 17.39], [-0.02, 8.21, 17.19], [-9.93, 11.75, 19.48], [-8.33, 14.25, 19.18], [-10.16, 15.37, 7.01], [-8.13, 7.07, 8.11], [-6.1, 9.37, 8.35], [-8.13, 10.13, 10.37], [-6.1, 7.68, 10.27], [-6.1, 9.36, 12.32], [-8.13, 7.12, 12.5], [0.0, 0.0, 13.87], [-6.06, 8.87, 15.27], [-8.08, 6.66, 15.41], [-6.12, 5.96, 17.56], [-8.12, 8.23, 17.44], [-8.49, 6.55, 19.38], [-5.53, 9.03, 20.18], [-7.78, 14.55, 33.31], [-0.15, 7.8, 32.55], [-0.15, 10.66, 32.55], [-7.78, 11.89, 31.51], [-9.06, 14.55, 30.7], [-1.41, 9.23, 30.71], [-0.15, 6.57, 29.67], [-7.77, 5.24, 28.82], [-7.77, 13.22, 28.82], [-0.15, 9.23, 27.88], [-1.42, 6.57, 26.92], [-9.04, 11.89, 26.92], [-7.78, 14.53, 25.95], [-0.15, 7.9, 25.02], [-0.15, 10.54, 24.99], [-7.8, 11.84, 24.14], [-9.02, 14.46, 23.09], [-1.44, 9.15, 23.08], [-0.19, 6.63, 22.23], [-7.59, 5.19, 21.32], [-7.58, 13.04, 21.44], [-7.78, 9.23, 33.31], [-0.15, 2.48, 32.55], [-0.15, 5.34, 32.55], [-7.78, 6.57, 31.51], [-9.06, 9.23, 30.7], [-1.41, 3.91, 30.71], [-0.15, 1.26, 29.67], [-7.77, 10.56, 28.82], [-7.77, 7.9, 28.82], [-0.15, 3.92, 27.88], [-1.42, 1.25, 26.92], [-9.04, 6.57, 26.92], [-7.79, 9.22, 25.97], [-0.13, 2.58, 25.0], [-0.15, 5.22, 25.07], [-7.86, 6.56, 24.12], [-9.05, 9.3, 23.14], [-1.39, 3.96, 23.13], [-0.13, 0.84, 21.98], [-7.96, 10.51, 21.08], [-7.86, 7.75, 21.41], [-2.7, 3.92, 33.31], [-5.23, 13.12, 32.55], [-5.23, 5.34, 32.55], [-2.7, 11.89, 31.51], [-3.98, 3.92, 30.7], [-6.5, 3.91, 30.71], [-5.24, 11.89, 29.67], [-2.69, 5.24, 28.82], [-2.69, 2.59, 28.82], [-5.23, 3.92, 27.88], [-6.5, 11.89, 26.92], [-3.96, 11.89, 26.92], [-2.67, 3.89, 25.97], [-5.14, 13.19, 25.03], [-5.19, 5.21, 25.07], [-2.6, 11.88, 24.1], [-3.92, 3.91, 23.07], [-6.47, 3.88, 23.23], [-5.19, 11.81, 22.33], [-2.54, 5.18, 21.14], [-2.55, 2.41, 21.38], [-2.7, 9.23, 33.31], [-5.23, 7.8, 32.55], [-5.23, 10.66, 32.55], [-2.7, 6.57, 31.51], [-3.98, 9.23, 30.7], [-6.5, 9.23, 30.71], [-5.24, 6.57, 29.67], [-2.69, 10.56, 28.82], [-2.69, 7.9, 28.82], [-5.23, 9.23, 27.88], [-6.5, 6.57, 26.92], [-3.96, 6.57, 26.92], [-2.68, 9.23, 25.96], [-5.32, 7.88, 25.01], [-5.29, 10.53, 25.09], [-2.69, 6.52, 24.17], [-3.97, 9.29, 23.27], [-6.52, 9.26, 23.06], [-5.28, 6.47, 22.35], [-2.86, 10.49, 21.28], [-2.95, 7.7, 21.5]], "relaxed_positions_A": [[-8.13, 10.05, 7.01], [-6.1, 12.39, 8.11], [-4.07, 4.05, 8.35], [-6.1, 4.82, 10.37], [-4.06, 2.37, 10.27], [-4.07, 4.04, 12.32], [-6.1, 12.44, 12.5], [-8.13, 10.63, 13.87], [-4.08, 3.52, 15.25], [-6.05, 11.89, 15.45], [-4.06, 11.23, 17.62], [-6.09, 13.56, 17.48], [-6.3, 11.85, 19.52], [-4.78, 3.75, 20.15], [-6.1, 4.74, 7.01], [-4.07, 7.07, 8.11], [-2.04, 9.37, 8.35], [-4.07, 10.13, 10.37], [-2.03, 7.68, 10.27], [-2.03, 9.36, 12.32], [-4.07, 7.12, 12.5], [-6.1, 5.32, 13.87], [-2.08, 8.8, 15.22], [-4.08, 6.58, 15.48], [-2.04, 5.73, 17.46], [-4.05, 8.25, 17.5], [-4.02, 6.54, 19.52], [-1.82, 8.82, 19.34], [-4.07, 10.05, 7.01], [-2.03, 1.75, 8.11], [-0.0, 4.05, 8.35], [-2.03, 4.82, 10.37], [-10.16, 7.68, 10.27], [-10.17, 9.36, 12.32], [-2.03, 1.8, 12.5], [-4.07, 10.63, 13.87], [-0.01, 3.47, 15.23], [-2.11, 1.28, 15.44], [-0.02, 0.49, 17.23], [-2.05, 2.87, 17.48], [-1.76, 1.18, 19.42], [-0.11, 3.69, 19.97], [-2.03, 4.74, 7.01], [-10.17, 12.39, 8.11], [-8.14, 14.69, 8.35], [-0.0, 10.13, 10.37], [-8.13, 13.0, 10.27], [-8.13, 14.67, 12.32], [0.0, 7.12, 12.5], [-2.03, 5.32, 13.87], [-8.09, 14.11, 15.21], [-0.01, 6.49, 15.35], [-8.1, 11.04, 17.36], [0.0, 8.1, 17.23], [-10.02, 11.84, 19.39], [-8.31, 14.27, 19.19], [-10.16, 15.37, 7.01], [-8.13, 7.07, 8.11], [-6.1, 9.37, 8.35], [-8.13, 10.13, 10.37], [-6.1, 7.68, 10.27], [-6.1, 9.36, 12.32], [-8.13, 7.12, 12.5], [0.0, 0.0, 13.87], [-6.07, 8.82, 15.25], [-8.08, 6.6, 15.43], [-6.13, 5.91, 17.53], [-8.13, 8.2, 17.46], [-8.44, 6.56, 19.4], [-5.61, 9.04, 20.08], [-7.77, 14.57, 33.32], [-0.14, 7.82, 32.56], [-0.14, 10.68, 32.56], [-7.77, 11.91, 31.52], [-9.06, 14.57, 30.7], [-1.4, 9.25, 30.72], [-0.15, 6.6, 29.67], [-7.77, 5.26, 28.82], [-7.76, 13.24, 28.82], [-0.14, 9.26, 27.88], [-1.41, 6.59, 26.93], [-9.04, 11.91, 26.93], [-7.78, 14.55, 25.94], [-0.15, 7.92, 25.02], [-0.14, 10.57, 24.99], [-7.79, 11.86, 24.13], [-9.01, 14.5, 23.1], [-1.44, 9.21, 23.09], [-0.17, 6.68, 22.16], [-7.59, 5.18, 21.34], [-7.52, 13.06, 21.47], [-7.77, 9.26, 33.32], [-0.14, 2.51, 32.56], [-0.14, 5.37, 32.56], [-7.77, 6.6, 31.52], [-9.06, 9.26, 30.7], [-1.4, 3.94, 30.72], [-0.15, 1.28, 29.67], [-7.77, 10.58, 28.82], [-7.76, 7.93, 28.82], [-0.14, 3.94, 27.88], [-1.41, 1.28, 26.93], [-9.04, 6.6, 26.93], [-7.78, 9.25, 25.97], [-0.13, 2.61, 25.02], [-0.13, 5.25, 25.07], [-7.83, 6.58, 24.14], [-9.06, 9.28, 23.13], [-1.37, 4.0, 23.14], [-0.13, 0.91, 22.02], [-7.95, 10.5, 21.08], [-7.86, 7.77, 21.43], [-2.69, 3.94, 33.32], [-5.22, 13.14, 32.56], [-5.22, 5.37, 32.56], [-2.69, 11.91, 31.52], [-3.97, 3.94, 30.7], [-6.49, 3.94, 30.72], [-5.23, 11.91, 29.67], [-2.68, 5.26, 28.82], [-2.68, 2.61, 28.82], [-5.23, 3.94, 27.88], [-6.5, 11.91, 26.93], [-3.95, 11.91, 26.93], [-2.67, 3.92, 25.97], [-5.13, 13.22, 25.04], [-5.19, 5.24, 25.08], [-2.6, 11.92, 24.13], [-3.93, 3.92, 23.07], [-6.46, 3.9, 23.28], [-5.16, 11.81, 22.29], [-2.54, 5.19, 21.15], [-2.52, 2.44, 21.41], [-2.69, 9.26, 33.32], [-5.22, 7.82, 32.56], [-5.22, 10.68, 32.56], [-2.69, 6.6, 31.52], [-3.97, 9.26, 30.7], [-6.49, 9.25, 30.72], [-5.23, 6.6, 29.67], [-2.68, 10.58, 28.82], [-2.68, 7.93, 28.82], [-5.23, 9.26, 27.88], [-6.5, 6.59, 26.93], [-3.95, 6.6, 26.93], [-2.66, 9.25, 25.96], [-5.3, 7.91, 25.03], [-5.27, 10.55, 25.1], [-2.67, 6.55, 24.16], [-3.97, 9.27, 23.3], [-6.5, 9.32, 23.04], [-5.28, 6.5, 22.33], [-2.86, 10.48, 21.27], [-2.98, 7.75, 21.5]], "largest_force_eV_per_A": 0.035}, "run_times": ["structure search with the learned potential PET-MAD and D3 (154 atoms): 315 s on 16 vCPUs (AMD EPYC).", "r²SCAN+rVV10 relaxation of a slab in our DFT code, 6 runs (84 to 154 atoms): 581 to 5,071 s each on 16 vCPUs (Intel Xeon).", "r²SCAN+rVV10 single point of a slab in our DFT code, 3 runs (154 atoms): 1,010 to 1,142 s each on 60 vCPUs (Intel Xeon).", "r²SCAN+rVV10 relaxation of a slab in our DFT code, 3 runs (70 atoms): 79 to 308 s each on 16 vCPUs (Intel Xeon).", "r²SCAN+rVV10 single point of a slab in our DFT code, 3 runs (70 atoms): 97 to 155 s each on 16 vCPUs (Intel Xeon).", "r²SCAN+rVV10 single point of a slab in our DFT code (84 atoms): 791 s on 16 vCPUs (Intel Xeon)."]}